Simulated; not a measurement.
{"formula": "K6GaAs3", "space_group": "P2_1/m", "property": "electric field gradients and quadrupole couplings", "method": {"name": "r²SCAN+rVV10", "program": "dft", "known_error": "In our tests on 74 crystals, 83 quadrupole couplings of various elements lay typically 10% from the measured ones, and within 25% four times in five, though small ones can be far off."}, "notes": ["The gradients are for atoms at rest. Vzz is the tensor's principal value of largest size. A coupling is the size of eQVzz/h, for the isotope's tabulated quadrupole moment Q (Stone, IAEA, INDC(NDS)-0833, 2021). A site's number counts its element's sites in the structure's order."], "caution": "Some of these results are doubtful; see the notes after them.", "values": {"sites": {"K1": {"Vzz_1e21_V_per_m2": 1.18, "asymmetry": 0.88, "isotope": "39K", "quadrupole_coupling_size_MHz": 1.72, "highest_NQR_line_MHz": 0.962}, "K2": {"Vzz_1e21_V_per_m2": 0.65, "asymmetry": 0.56, "isotope": "39K", "quadrupole_coupling_size_MHz": 0.943, "highest_NQR_line_MHz": 0.495}, "K3": {"Vzz_1e21_V_per_m2": 0.77, "asymmetry": 0.25, "isotope": "39K", "quadrupole_coupling_size_MHz": 1.13, "highest_NQR_line_MHz": 0.571}, "K4": {"Vzz_1e21_V_per_m2": 2.29, "asymmetry": 0.67, "isotope": "39K", "quadrupole_coupling_size_MHz": 3.33, "highest_NQR_line_MHz": 1.79}, "K5": {"Vzz_1e21_V_per_m2": -1.19, "asymmetry": 0.06, "isotope": "39K", "quadrupole_coupling_size_MHz": 1.73, "highest_NQR_line_MHz": 0.867}, "K6": {"Vzz_1e21_V_per_m2": 2.72, "asymmetry": 0.06, "isotope": "39K", "quadrupole_coupling_size_MHz": 3.96, "highest_NQR_line_MHz": 1.98}, "Ga": {"Vzz_1e21_V_per_m2": 14.0, "asymmetry": 0.2, "isotope": "69Ga", "quadrupole_coupling_size_MHz": 57.9, "highest_NQR_line_MHz": 29.1}, "As1": {"Vzz_1e21_V_per_m2": -12.4, "asymmetry": 0.85, "Vzz_axis": "along c", "isotope": "75As", "quadrupole_coupling_size_MHz": 93.2, "highest_NQR_line_MHz": 51.8}, "As2": {"Vzz_1e21_V_per_m2": 10.6, "asymmetry": 0.7, "Vzz_axis": "towards a neighbouring Ga", "isotope": "75As", "quadrupole_coupling_size_MHz": 79.5, "highest_NQR_line_MHz": 42.9}, "As3": {"Vzz_1e21_V_per_m2": 12.9, "asymmetry": 0.99, "isotope": "75As", "quadrupole_coupling_size_MHz": 96.9, "highest_NQR_line_MHz": 55.8}}}, "structure": {"cell": {"a": 9.707, "b": 5.663, "c": 11.258, "beta": 100.75}, "sites": [["K", "2e", 0.0391, 0.25, 0.0756], ["K", "2e", 0.0563, 0.25, 0.4601], ["K", "2e", 0.365, 0.25, 0.9794], ["K", "2e", 0.3813, 0.25, 0.3271], ["K", "2e", 0.4109, 0.25, 0.6309], ["K", "2e", 0.7556, 0.25, 0.221], ["Ga", "2e", 0.8221, 0.25, 0.7202], ["As", "2e", 0.072, 0.25, 0.7749], ["As", "2e", 0.674, 0.25, 0.8758], ["As", "2e", 0.7123, 0.25, 0.5096]], "relaxed_in": "r²SCAN+rVV10", "starting_structure": "a guess, made by putting other elements into another crystal's structure, and relaxing or resizing it with learned potentials"}, "ground_state": {"method": "r²SCAN+rVV10", "program": "dft", "energy_above_hull_meV_per_atom": 0, "magnetic_order": "none"}, "notes_on_the_results": {"notes": ["By Löwdin's projections, As1's p orbital along the axis of Vzz holds 1.68 electrons, and the two across it 1.40 each on average; As2's p orbital along the axis of Vzz holds 1.28 electrons, and the two across it 1.60 each on average; As3's p orbital along the axis of Vzz holds 1.28 electrons, and the two across it 1.63 each on average. These counts move charge from anions to cations, so they compare only between sites with like neighbours, and to about 0.03 electron. In our tests such counts followed large changes of a gradient, but not always those of about 10%.", "Where the asymmetry is near 1, Vzz's sign and axis say little.", "The remaining notes are on the crystal's structure and ground state.", "At its size, the gap in r²SCAN+rVV10 is typically 20 to 40% too narrow, by our tests, and can be under half the real one."]}, "run_times": {"this_property": ["r²SCAN+rVV10 single point with electric field gradients (20 atoms, 72 k-points): 19 s on 16 vCPUs (Intel Xeon).", "r²SCAN+rVV10 single point (20 atoms, 72 k-points): 35 s on 16 vCPUs (Intel Xeon).", "Together these used 14 vCPU-minutes."]}}